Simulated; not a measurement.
{"series": "The single Shockley stacking fault (4,2) on (0 0 0 1) in 6H-SiC, by free carriers", "what_changes": "the free carriers", "about": "These values are gathered from the members' own records, and the series may have further members that aren't given here. A pair of members is compared in the methods that have both. The methods disagree on it if two put it in opposite orders, each by more than any stated margin, and it's otherwise too close to tell if one is within that margin. Signs are counted likewise. A percentage is null where the mean size is within the margin. Agreement between methods doesn't show that they're right.", "quantities": [{"quantity": "the fault's energy, in mJ/m²", "methods_and_checks": [{"for": ["10×10²⁰ free electrons per cm³", "2×10²⁰ free electrons per cm³", "2×10²⁰ free holes per cm³", "10×10²⁰ free holes per cm³"], "about": "r²SCAN relaxed a member in the DFT code, with plane waves and PAW, and any other functional is a single point on that structure, scaled to its own volume but for HSE06 and TASK. The carriers have a uniform background of opposite charge in place of dopants, in the neutral crystal's lattice. The smearing weakens their binding, and a deep level can draw only on the carriers of this short cell. Against measured intrinsic, I2 and single Shockley faults in 20 semiconductors, the median error was 10% (6 mJ/m²) in r²SCAN, 11% in HSE06, 18% in PBEsol and 29% in LDA. r²SCAN missed by a factor of 1.7 to 4.6 in ZnO, where it was low, and in GaN, InN, BeO, ZnS and ZnSe, where it was high. Other stackings' energies weren't checked. The effect of strain or of carriers hasn't been checked against measurements."}, {"for": ["none"], "about": "r²SCAN relaxed a member in the DFT code, with plane waves and PAW, and any other functional is a single point on that structure, scaled to its own volume but for HSE06 and TASK. Against measured intrinsic, I2 and single Shockley faults in 20 semiconductors, the median error was 10% (6 mJ/m²) in r²SCAN, 11% in HSE06, 18% in PBEsol and 29% in LDA. r²SCAN missed by a factor of 1.7 to 4.6 in ZnO, where it was low, and in GaN, InN, BeO, ZnS and ZnSe, where it was high. Other stackings' energies weren't checked."}], "members": [{"member": "10×10²⁰ free electrons per cm³", "note": "In HSE06 the DFT code warned of excitonic_instability. That is a numerical caution on a cell with little or no gap, and not a finding.", "r2SCAN": -24.2, "HSE06": -26.7, "PBEsol": -22.7, "LDA": -22.9}, {"member": "2×10²⁰ free electrons per cm³", "r2SCAN": -9.5, "HSE06": -10.5, "PBEsol": -8.9, "LDA": -8.9}, {"member": "none", "r2SCAN": 2.3, "HSE06": 2.0, "PBEsol": 3.0, "LDA": 3.0}, {"member": "2×10²⁰ free holes per cm³", "r2SCAN": 2.1, "HSE06": 1.9, "PBEsol": 2.9, "LDA": 2.8}, {"member": "10×10²⁰ free holes per cm³", "note": "In HSE06 the DFT code warned of excitonic_instability. That is a numerical caution on a cell with little or no gap, and not a finding.", "r2SCAN": 1.8, "HSE06": 1.8, "PBEsol": 2.5, "LDA": 2.5}], "agreement": {"margin": 2.0, "all methods": {"on_each_member's_sign": {"agree": 2, "disagree": 0, "too_close_to_tell": 3}, "on_each_pair's_order": {"agree": 7, "disagree": 0, "too_close_to_tell": 3}}, "HSE06 against r2SCAN": {"on_each_member's_sign": {"agree": 2, "disagree": 0, "too_close_to_tell": 3}, "on_each_pair's_order": {"agree": 7, "disagree": 0, "too_close_to_tell": 3}, "mean_difference": -0.8, "mean_absolute_difference_as_percent_of_the_mean_size": 10.0, "mean_absolute_difference_in_changes_between_members_as_percent_of_their_mean_size": 9.0}, "PBEsol against r2SCAN": {"on_each_member's_sign": {"agree": 4, "disagree": 0, "too_close_to_tell": 1}, "on_each_pair's_order": {"agree": 7, "disagree": 0, "too_close_to_tell": 3}, "mean_difference": 0.86, "mean_absolute_difference_as_percent_of_the_mean_size": 10.8, "mean_absolute_difference_in_changes_between_members_as_percent_of_their_mean_size": 2.9}, "LDA against r2SCAN": {"on_each_member's_sign": {"agree": 4, "disagree": 0, "too_close_to_tell": 1}, "on_each_pair's_order": {"agree": 7, "disagree": 0, "too_close_to_tell": 3}, "mean_difference": 0.8, "mean_absolute_difference_as_percent_of_the_mean_size": 10.0, "mean_absolute_difference_in_changes_between_members_as_percent_of_their_mean_size": 2.2}}}]}